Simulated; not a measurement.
{"formula": "In3NpCl7", "space_group": "Cm", "property": "relaxed structure and formation energy", "method": {"name": "r²SCAN+U (U = 1 eV on Np)", "program": "dft", "known_error": "On 18 oxides and halides of Np and Pu in our tests, each left out of the fit of its elements' energies, it missed measured formation enthalpies by 0.04 eV per atom on average, but, partly against estimated enthalpies, it put some halides 0.05 to 0.27 too low."}, "notes": ["A learned potential took the relaxation's first steps, and DFT finished it. No distortion of lower symmetry was looked for, except any that an order of spins or orbitals brings, so the crystal may be unstable against one.", "The values with spin–orbit coupling rest on a further run, with no atom moved and the spins started along c. All the others leave it out.", "The hull is built from a list of measured and predicted phases of these elements, in the same method. Most of those were relaxed by a learned potential and then loosely by DFT, which in a few left the potential's cell as it was.", "The energies of the metals with a U, and of O₂, F₂ and Cl₂, each have a shift that is fitted to measured formation enthalpies.", "In our tests on halides, partly against estimated enthalpies, the method favoured trivalent Np too much, by up to 0.25 eV per atom, which bears on the energy above the hull.", "A label such as In1 counts that element's sites, in the structure's order.", "The formation energy is relative to tetragonal In, Np's fitted energy and Cl₂'s fitted energy.", "Our list of phases has no other structure of this formula, so none was compared.", "The moments on neptunium are the spins alone, without the orbital moment, which opposes the spin and is usually as large or larger. The real moments on neptunium, and their order, may be quite different, or they may vanish.", "Neptunium has no stable isotope, so this crystal is radioactive.", "The formation energy isn't corrected for spin–orbit coupling.", "In our tests on NpO₂ and PuO₂, the gap in r²SCAN+U was 0.9 to 1.4 eV too narrow (against the measured gaps in McCleskey et al., J. Appl. Phys. 113, 013515, 2013).", "r²SCAN+U can choose the wrong magnetic order, or give one to a crystal that really has none."], "caution": "Some of these results are doubtful; see the notes after them.", "values": {"formation_energy_eV_per_atom": -1.484, "energy_above_hull_meV_per_atom": 110, "band_gap_eV": 0.92, "gap_is_direct": false, "least_direct_gap_eV": 0.97, "density_g_per_cm3": 4.0, "volume_Å3_per_atom": 31.31, "magnetic_order": "ferromagnetic", "kind_of_order_is_decided_in_this_method": false, "net_moment_μB_per_formula_unit": 3.0, "band_gap_with_spin_orbit_eV": 0.93, "dimensions_of_bonding": 3, "is_polar": true, "nearest_neighbours_Å": {"Np–Cl": 2.63, "In–Cl": 2.77}, "neighbours": {"In1": "4 Cl (1 at 2.77, 1 at 3.15 and 2 at 3.28 Å) [InCl₄, all to one side, with angles of 67, 71, 89 and 138°; 2 more Cl at 3.45 Å]", "In2": "6 Cl at 3.02 to 3.35 Å [1 more Cl at 3.63 Å]", "Np": "7 Cl at 2.63 to 2.90 Å", "Cl1, Cl4 and Cl5": "1 Np at 2.63 to 2.71 Å and 2 In at 3.02 to 3.35 Å", "Cl2": "1 Np at 2.71 Å and 3 In (1 at 3.15 and 2 at 3.16 Å)", "Cl3": "3 In (1 at 2.77 and 2 at 3.14 Å) and 1 Np at 2.90 Å"}, "lowest_mixture_of_other_formulas": [{"formula": "In7Cl9", "space_group": "Pa-3", "share_of_atoms": 0.485, "formation_energy_eV_per_atom": -1.085, "structure_is_from": "the Materials Project"}, {"formula": "NpCl3", "space_group": "P6_3/m", "share_of_atoms": 0.364, "formation_energy_eV_per_atom": -2.461, "structure_is_from": "the Materials Project"}, {"formula": "In2Cl3", "space_group": "P2_12_12_1", "share_of_atoms": 0.151, "formation_energy_eV_per_atom": -1.146, "structure_is_by_analogy": true}], "energy_above_that_mixture_meV_per_atom": 110}, "structure": {"cell": {"a": 10.112, "b": 9.648, "c": 7.782, "beta": 114.85}, "sites": [["In", "2a", 0, 0, 0], ["In", "4b", 0.0034, 0.2434, 0.5595], ["Np", "2a", 0.5702, 0, 0.1057], ["Cl", "2a", 0.4135, 0, 0.3097], ["Cl", "2a", 0.6565, 0, 0.8203], ["Cl", "2a", 0.8856, 0, 0.2665], ["Cl", "4b", 0.1676, 0.2658, 0.3135], ["Cl", "4b", 0.38, 0.1818, 0.8858]], "relaxed_in": "r²SCAN+U (U = 1 eV on Np)", "before_relaxation": {"source": "a calculated one from the Alexandria database", "space_group": "Cm", "cell": {"a": 10.614, "b": 9.823, "c": 8.158, "beta": 119.6}, "sites": [["In", "2a", 0, 0, 0], ["In", "4b", 0.0028, 0.2618, 0.5016], ["Np", "2a", 0.5705, 0, 0.0538], ["Cl", "2a", 0.4019, 0, 0.2134], ["Cl", "2a", 0.6662, 0, 0.8015], ["Cl", "2a", 0.8878, 0, 0.2585], ["Cl", "4b", 0.1646, 0.271, 0.2691], ["Cl", "4b", 0.392, 0.182, 0.8153]]}}, "notes_on_the_results": {"notes": ["The lowest orders that were compared lie within 1 meV per magnetic atom of each other, so in this method the crystal would order only below about 10 K, if at all, unless other pairs of spins couple more strongly.", "The crystal's relaxation moved far from the starting structure.", "Through its 4 Cl, In1 shares an edge with 1 Np, and corners with 6 In (In–Cl–In 78 to 116°) and 2 Np. Through its 6 Cl, In2 shares edges with 1 In and 3 Np, and corners with 6 In (In–Cl–In 78 to 116°). Through its 7 Cl, Np shares edges with 7 In, and corners with 2 In.", "The magnetic order is undecided, since the lowest states are too close to rank with confidence.", "The gap depends on the order: in r²SCAN+U and on the same k-points, another state, with opposed spins and no net moment, has a gap that is 0.11 eV wider.", "Occupations of the f shells' natural orbitals, out of 1 for each spin, with U = 1 eV on Np: Np, majority 1.00 × 3, 0.16, 0.13 × 2, 0.03 and minority 0.10, 0.07 × 2, 0.03 × 3, 0.02. These 5f orbitals are found without spin–orbit coupling, which would mix them, so the real states are combinations of them.", "The electrons with a U may settle in several states, and this is the lowest that a search found in this cell.", "The band gap is indirect, from the zone-boundary point k = (0.5, 0.5, 0) to the zone-boundary point k = (1, 0, −0.5). Both edges of the gap belong to the majority spin. The least direct gap within one spin lies at the zone-boundary point k = (0.5, 0.5, 0). Here k is in the reciprocal axes of the conventional cell."]}, "run_times": {"relaxation_and_ground_state": ["The learned potential PET-OMat, first guess at the structure, which DFT may not use (11 atoms): 9 s on 4 vCPUs (Intel Xeon).", "r²SCAN+U single point, 13 runs (11 atoms): from 44 s (36 k-points, light settings) to 2.6 min (32 k-points, spin-polarised) on 4 vCPUs (Intel Xeon), summing to 21 min.", "r²SCAN+U single point, 9 runs (spin-polarised): from 20 s (22 atoms, 24 k-points, light settings) to 2.2 min (11 atoms, 128 k-points) on 16 vCPUs, summing to 9.0 min.", "r²SCAN+U search for the lowest filling of the orbitals, 2 runs (11 atoms, 9 k-points, spin-polarised, light settings): 39 to 42 s each on 4 vCPUs (Intel Xeon).", "r²SCAN+U relaxation, 7 runs (spin-polarised): from 74 s (11 atoms, 128 k-points, 2 steps) to 6.7 min (22 atoms, 64 k-points, 2 steps) on 16 vCPUs, summing to 23 min.", "r²SCAN+U single point with band energies, 2 runs (11 atoms, 128 k-points, spin-polarised): 45 s (bands at 117 k-points) and 2.0 min (bands at 27 k-points) on 16 vCPUs.", "r²SCAN+U single point with band energies (11 atoms, 36 k-points, bands at 14 k-points, spin-polarised): 2.8 min on 4 vCPUs (Intel Xeon).", "r²SCAN+U+SOC single point with band energies (11 atoms, 36 k-points, bands at 14 k-points): 2.4 min on 16 vCPUs (Intel Xeon).", "Together these used 12 vCPU-hours."]}}